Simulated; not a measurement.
{"formula": "Ti2Te3", "space_group": "P-1", "property": "orbital make-up of the electronic states", "method": {"name": "r²SCAN+rVV10, with Löwdin's projections of the states", "program": "our DFT code", "known_error": "In our tests on 61 crystals, our DFT code and VASP agreed within 0.05 eV on a centre and 1 point on a share nine times in ten, but another choice of orbitals often changes a share by 10 to 60% of itself, and typically moves a centre by 0.1 eV, or by 0.3 for an early metal's d and 0.7 for a metal's p."}, "notes": ["Our DFT code projects the states on free atoms' orbitals, made orthogonal by Löwdin's method, and our own script averages over energy, so counts and shares are approximate.", "A shell's centre is the mean energy of the middle 80% of its filled states, over all its element's atoms, and its marks are the means around their 10% and 90% points. Its count includes its share of the bonds, so a formally empty shell has one too.", "Energies are from the Fermi level, and states are counted down to −17 eV. A shell may have gaps between its marks, so its centre is a mean and needn't be a level. Weight in a distant band can pull a mark far out, and the centre too.", "Densities of states are of both spins, and are converged to about 5%, except beside narrow peaks and in dips. Those at the Fermi level are averaged over about 0.1 eV, so beside a steep edge they take in its tail.", "The rest of the states lies in shells that aren't named, such as most elements' outer s, or in no orbital, as between the atoms. Most metals' empty p shells aren't projected on, so their neighbours' counts and shares take in part of that weight.", "These states are calculated without spin–orbit coupling, which would split Te 5p.", "The remaining notes are on the crystal's structure and ground state.", "r²SCAN+rVV10 can give a metal moments that are too large, or that the real one lacks, and can choose the wrong order."], "caution": "The crystal's structure or ground state is in some doubt; see the notes after the results.", "values": {"filled_shells": {"Ti 3d": {"electrons_per_atom": 2.9, "centre_eV": -2.04, "lower_mark_eV": -5.4, "upper_mark_eV": -0.2}, "Te 5s": {"electrons_per_atom": 1.8, "centre_eV": -11.56, "lower_mark_eV": -12.4, "upper_mark_eV": -9.3}, "Te 5p": {"electrons_per_atom": 4.5, "centre_eV": -3.22, "lower_mark_eV": -5.1, "upper_mark_eV": -1.5}}, "states_at_the_fermi_level_per_eV_per_atom": 0.35, "mean_states_per_eV_per_atom_in_ranges_from_the_fermi_level": {"−1.5 to 0 eV": 0.43, "−0.3 to 0 eV": 0.57, "0 to 0.3 eV": 0.44, "0 to 1.5 eV": 1.03}, "shares_at_the_fermi_level_percent": {"Ti 3d": 82, "Te 5p": 14, "Te 5s": 1, "the rest": 4}, "states_at_the_fermi_level_per_eV_per_atom_of_its_element": {"Ti 3d": 0.72, "Te 5s": 0.003, "Te 5p": 0.082}}, "structure": {"cell": {"a": 7.557, "b": 7.87, "c": 9.263, "alpha": 90.57, "beta": 104.84, "gamma": 106.34}, "sites": [["Ti", "2i", 0.0106, 0.2435, 0.0154], ["Ti", "2i", 0.3329, 0.8389, 0.8419], ["Ti", "2i", 0.3349, 0.1122, 0.3382], ["Ti", "2i", 0.3546, 0.5572, 0.3553], ["Te", "2i", 0.0441, 0.5087, 0.802], ["Te", "2i", 0.0606, 0.0222, 0.7975], ["Te", "2i", 0.2558, 0.3111, 0.542], ["Te", "2i", 0.2769, 0.8165, 0.5256], ["Te", "2i", 0.3794, 0.8389, 0.1512], ["Te", "2i", 0.404, 0.3545, 0.1303]], "relaxed_in": "r²SCAN+rVV10", "starting_structure": "a calculated one from the Materials Project"}, "ground_state": {"method": "r²SCAN+rVV10", "program": "our DFT code", "energy_above_hull_meV_per_atom": 4, "magnetic_order": "antiferromagnetic", "kind_of_order_is_decided_in_this_method": false}, "notes_on_the_results": {"notes": ["Within 1.5 eV of the Fermi level the density of states, per eV and atom and averaged over about 0.1 eV, is highest (1.40) at +1.25 eV. Within 1.5 eV of the Fermi level it is lowest (0.26) at −0.85 eV.", "The remaining notes are on the crystal's structure and ground state.", "The magnetic order is undecided, since the lowest states are too close to rank with confidence."]}, "run_times": {"this_property": ["Our DFT code, r²SCAN+rVV10 single point with density of states (40 atoms, 4×4×4 k-mesh, 336-point k-mesh for the density of states, spin-polarised): 47 min on 16 vCPUs (AMD EPYC)."]}}